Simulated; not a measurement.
{"series": "XPS lines: F on the dangling bonds in a stack of Si₄O₅N₂ on Si(001)", "what_changes": "the site. The atom with the hole differs too, as each member says", "about": "These values are gathered from the members' own records, and the series may have further members that aren't given here. A pair of members is compared in the methods that have both. The methods disagree on it if two put it in opposite orders, each by more than any stated margin, and it's otherwise too close to tell if one is within that margin. Signs are counted likewise. A percentage is null where the mean size is within the margin. Agreement between methods doesn't show that they're right.", "quantities": [{"quantity": "the change that the defect makes in an atom's N 1s binding energy, in eV, with the defect in charge 0", "methods_and_checks": ["XPS binding energies by ΔSCF in VASP 6.6.1, with plane waves to 420 eV and PAW potentials, in the screened hybrid HSE06, the meta-GGA r²SCAN and the GGA PBEsol, each self-consistent. A binding energy is the total energy with one core electron taken from one atom, less the ground state's, with the atoms held. The valence electrons relax about the hole. The hole is spherical and has no spin, and the other core electrons are frozen, so there are no multiplets, spin–orbit splittings, satellites or widths. The structures were relaxed beforehand in our DFT code's HSE06. The runs have the one k-point (¼, ¼, ¼). The electron leaves the cell, and the hole's periodic images are removed by this study's own solution of Komsa and Pasquarello's model, with the layers' calculated optical permittivities. That leaves a lone hole at its nearest interface, with the thick layer on each side going on for ever, and with any layer of under 8.5 Å between them as it is. No layer has free carriers. The defect has the lowest form that a search found near its site, from starts that were built by rule or proposed by learned potentials. It's named as it was built, and its bonds show what it became. Only a few of the added and near atoms have a hole. Most near ones were picked for a bond to an added atom or for the largest change of their potential in our DFT code, so they aren't typical. Each charge has the spin that a search for lower electronic states found in our DFT code, and keeps it with the hole. Of the charges that stayed at the defect, those given are up to three that HSE06 has lowest as the Fermi level crosses the gap of Si, with the one at its top, and the neutral one of a bare O vacancy. None under −4 was tried, and those over +4 only for some impurities and added protons. The defect's own images are removed by that model too, with static permittivities, and its cell is lined up with the clean stack at the far atoms. Each binding energy is calculated as a difference from the same line in a gas, and put on an absolute scale by the measured N 1s at 405.56 eV in NH₃ (as given in Huang, J. Chem. Theory Comput., 20, 7990, 2024). A shift uses no measured value. The valence edge of Si is its bulk's, at the layer's middle in the clean stack, in each functional's own bands, and a crystal's includes spin–orbit coupling. Its distance from this cell's last filled level is our DFT code's, with r²SCAN's for PBEsol. A measurement from the Fermi level is higher by that level's height over the edge. Against measurements, this study's HSE06 values (r²SCAN's at metals) were off on average by 0.32 eV (28.4%) in 55 shifts of atoms at interfaces or defects (with the right sign in 50 of the 51 of 0.3 eV or more), 0.33 eV (12.1%) in 16 shifts between layers (with the right sign in 16 of the 16 of 0.3 eV or more) and 0.42 eV (42% of a typical shift of 1 eV) in 38 lines counted from another element's or from a metal's Fermi level. Our marks are 25% with nine right signs in ten for each of the first two groups, and 0.5 eV for the third. By those, the first misses. Without GeO₂'s values, whose miss led us to change Ge's PAW file, the first group was 0.29 eV (26.6%) off, and the first misses. 49 more measured values have no calculated one. A measured peak's assignment to a bonding is itself often inferred, and some were measured on another shell, as Ga's and Ge's 3d. As a test of the frozen core, HSE06's shifts between gas molecules were set against all-electron ΔSCF in PySCF: N 1s was, on average over 5 shifts, 0.07 eV (2%) off. Each value is one atom's, in one small model, and atoms of one bonding differ by a few tenths of an eV in a glass. The core is frozen but for the hole."], "members": [{"member": "a dangling bond on N, backed by two Si, with F (built at H144), 5.0 Å into the amorphous Si₄O₅N₂ from interface 2: N133, 3.4 Å from the defect's centre, with bonds to three Si", "HSE06": 0.21, "r²SCAN": 0.21, "PBEsol": 0.2}, {"member": "a dangling bond on N, backed by two Si, with F (built at H146), 3.7 Å into the amorphous Si₄O₅N₂ from interface 2: N124, 3.4 Å from the defect's centre, with bonds to three Si", "HSE06": 0.26, "r²SCAN": 0.26, "PBEsol": 0.25}], "agreement": {"margin": 0.1, "all methods": {"on_each_member's_sign": {"agree": 2, "disagree": 0}, "on_each_pair's_order": {"agree": 0, "disagree": 0, "too_close_to_tell": 1}}, "r²SCAN against HSE06": {"on_each_member's_sign": {"agree": 2, "disagree": 0}, "on_each_pair's_order": {"agree": 0, "disagree": 0, "too_close_to_tell": 1}, "mean_difference": 0.0, "mean_absolute_difference_as_percent_of_the_mean_size": 0.0, "mean_absolute_difference_in_changes_between_members_as_percent_of_their_mean_size": null}, "PBEsol against HSE06": {"on_each_member's_sign": {"agree": 2, "disagree": 0}, "on_each_pair's_order": {"agree": 0, "disagree": 0, "too_close_to_tell": 1}, "mean_difference": -0.01, "mean_absolute_difference_as_percent_of_the_mean_size": 4.3, "mean_absolute_difference_in_changes_between_members_as_percent_of_their_mean_size": null}}}, {"quantity": "the added atom's F 1s binding energy from the valence edge of Si, in eV, with the defect in charge 0", "methods_and_checks": ["XPS binding energies by ΔSCF in VASP 6.6.1, with plane waves to 420 eV and PAW potentials, in the screened hybrid HSE06, the meta-GGA r²SCAN and the GGA PBEsol, each self-consistent. A binding energy is the total energy with one core electron taken from one atom, less the ground state's, with the atoms held. The valence electrons relax about the hole. The hole is spherical and has no spin, and the other core electrons are frozen, so there are no multiplets, spin–orbit splittings, satellites or widths. The structures were relaxed beforehand in our DFT code's HSE06. The runs have the one k-point (¼, ¼, ¼). The electron leaves the cell, and the hole's periodic images are removed by this study's own solution of Komsa and Pasquarello's model, with the layers' calculated optical permittivities. That leaves a lone hole at its nearest interface, with the thick layer on each side going on for ever, and with any layer of under 8.5 Å between them as it is. No layer has free carriers. The defect has the lowest form that a search found near its site, from starts that were built by rule or proposed by learned potentials. It's named as it was built, and its bonds show what it became. Only a few of the added and near atoms have a hole. Most near ones were picked for a bond to an added atom or for the largest change of their potential in our DFT code, so they aren't typical. Each charge has the spin that a search for lower electronic states found in our DFT code, and keeps it with the hole. Of the charges that stayed at the defect, those given are up to three that HSE06 has lowest as the Fermi level crosses the gap of Si, with the one at its top, and the neutral one of a bare O vacancy. None under −4 was tried, and those over +4 only for some impurities and added protons. The defect's own images are removed by that model too, with static permittivities, and its cell is lined up with the clean stack at the far atoms. Each binding energy is calculated as a difference from the same line in a gas, and put on an absolute scale by the measured F 1s at 694.23 eV in HF (as given in Huang, J. Chem. Theory Comput., 20, 7990, 2024). A shift uses no measured value. The valence edge of Si is its bulk's, at the layer's middle in the clean stack, in each functional's own bands, and a crystal's includes spin–orbit coupling. Its distance from this cell's last filled level is our DFT code's, with r²SCAN's for PBEsol. A measurement from the Fermi level is higher by that level's height over the edge. Against measurements, this study's HSE06 values (r²SCAN's at metals) were off on average by 0.32 eV (28.4%) in 55 shifts of atoms at interfaces or defects (with the right sign in 50 of the 51 of 0.3 eV or more), 0.33 eV (12.1%) in 16 shifts between layers (with the right sign in 16 of the 16 of 0.3 eV or more) and 0.42 eV (42% of a typical shift of 1 eV) in 38 lines counted from another element's or from a metal's Fermi level. Our marks are 25% with nine right signs in ten for each of the first two groups, and 0.5 eV for the third. By those, the first misses. Without GeO₂'s values, whose miss led us to change Ge's PAW file, the first group was 0.29 eV (26.6%) off, and the first misses. 49 more measured values have no calculated one. A measured peak's assignment to a bonding is itself often inferred, and some were measured on another shell, as Ga's and Ge's 3d. As a test of the frozen core, HSE06's shifts between gas molecules were set against all-electron ΔSCF in PySCF: F 1s was, on average over 9 shifts, 0.05 eV (3%) off, mostly too large. Each value is one atom's, in one small model, and atoms of one bonding differ by a few tenths of an eV in a glass. The core is frozen but for the hole."], "members": [{"member": "a dangling bond on Si, backed by three Si (a centre of the Pb family), with F (built at H119), 0.9 Å into the Si from interface 1: F237, added, with bonds to one Si", "HSE06": 684.83, "r²SCAN": 685.2, "PBEsol": 685.29}, {"member": "a dangling bond on Si, backed by three Si (a model of the Pb1 centre), with F (built at H122), 0.4 Å into the Si from interface 2: F237, added, with bonds to one Si", "HSE06": 684.75, "r²SCAN": 685.13, "PBEsol": 685.23}, {"member": "a dangling bond on Si, backed by two N and one O, with F (built at H148), 4.1 Å into the amorphous Si₄O₅N₂ from interface 1: F237, added, with bonds to one Si", "HSE06": 685.86, "r²SCAN": 686.25, "PBEsol": 686.3}, {"member": "a dangling bond on Si, backed by two N and one O, with F (built at H150), 2.4 Å into the amorphous Si₄O₅N₂ from interface 1: F237, added, with bonds to one Si", "HSE06": 685.93, "r²SCAN": 686.32, "PBEsol": 686.39}], "agreement": {"margin": 0.1, "all methods": {"on_each_member's_sign": {"agree": 4, "disagree": 0}, "on_each_pair's_order": {"agree": 4, "disagree": 0, "too_close_to_tell": 2}}, "r²SCAN against HSE06": {"on_each_member's_sign": {"agree": 4, "disagree": 0}, "on_each_pair's_order": {"agree": 4, "disagree": 0, "too_close_to_tell": 2}, "mean_difference": 0.383, "mean_absolute_difference_as_percent_of_the_mean_size": 0.1, "mean_absolute_difference_in_changes_between_members_as_percent_of_their_mean_size": 1.5}, "PBEsol against HSE06": {"on_each_member's_sign": {"agree": 4, "disagree": 0}, "on_each_pair's_order": {"agree": 4, "disagree": 0, "too_close_to_tell": 2}, "mean_difference": 0.46, "mean_absolute_difference_as_percent_of_the_mean_size": 0.1, "mean_absolute_difference_in_changes_between_members_as_percent_of_their_mean_size": 2.6}}}, {"quantity": "the change that the defect makes in an atom's O 1s binding energy, in eV, with the defect in charge 0", "methods_and_checks": ["XPS binding energies by ΔSCF in VASP 6.6.1, with plane waves to 420 eV and PAW potentials, in the screened hybrid HSE06, the meta-GGA r²SCAN and the GGA PBEsol, each self-consistent. A binding energy is the total energy with one core electron taken from one atom, less the ground state's, with the atoms held. The valence electrons relax about the hole. The hole is spherical and has no spin, and the other core electrons are frozen, so there are no multiplets, spin–orbit splittings, satellites or widths. The structures were relaxed beforehand in our DFT code's HSE06. The runs have the one k-point (¼, ¼, ¼). The electron leaves the cell, and the hole's periodic images are removed by this study's own solution of Komsa and Pasquarello's model, with the layers' calculated optical permittivities. That leaves a lone hole at its nearest interface, with the thick layer on each side going on for ever, and with any layer of under 8.5 Å between them as it is. No layer has free carriers. The defect has the lowest form that a search found near its site, from starts that were built by rule or proposed by learned potentials. It's named as it was built, and its bonds show what it became. Only a few of the added and near atoms have a hole. Most near ones were picked for a bond to an added atom or for the largest change of their potential in our DFT code, so they aren't typical. Each charge has the spin that a search for lower electronic states found in our DFT code, and keeps it with the hole. Of the charges that stayed at the defect, those given are up to three that HSE06 has lowest as the Fermi level crosses the gap of Si, with the one at its top, and the neutral one of a bare O vacancy. None under −4 was tried, and those over +4 only for some impurities and added protons. The defect's own images are removed by that model too, with static permittivities, and its cell is lined up with the clean stack at the far atoms. Each binding energy is calculated as a difference from the same line in a gas, and put on an absolute scale by the measured O 1s at 539.9 eV in H₂O (as given in Huang, J. Chem. Theory Comput., 20, 7990, 2024). A shift uses no measured value. The valence edge of Si is its bulk's, at the layer's middle in the clean stack, in each functional's own bands, and a crystal's includes spin–orbit coupling. Its distance from this cell's last filled level is our DFT code's, with r²SCAN's for PBEsol. A measurement from the Fermi level is higher by that level's height over the edge. Against measurements, this study's HSE06 values (r²SCAN's at metals) were off on average by 0.32 eV (28.4%) in 55 shifts of atoms at interfaces or defects (with the right sign in 50 of the 51 of 0.3 eV or more), 0.33 eV (12.1%) in 16 shifts between layers (with the right sign in 16 of the 16 of 0.3 eV or more) and 0.42 eV (42% of a typical shift of 1 eV) in 38 lines counted from another element's or from a metal's Fermi level. Our marks are 25% with nine right signs in ten for each of the first two groups, and 0.5 eV for the third. By those, the first misses. Without GeO₂'s values, whose miss led us to change Ge's PAW file, the first group was 0.29 eV (26.6%) off, and the first misses. 49 more measured values have no calculated one. A measured peak's assignment to a bonding is itself often inferred, and some were measured on another shell, as Ga's and Ge's 3d. Of the shifts in the first two groups, O's 12 were 0.50 eV (32.1%) off. As a test of the frozen core, HSE06's shifts between gas molecules were set against all-electron ΔSCF in PySCF: O 1s was, on average over 15 shifts, 0.02 eV (1%) off. Each value is one atom's, in one small model, and atoms of one bonding differ by a few tenths of an eV in a glass. The core is frozen but for the hole."], "members": [{"member": "a dangling bond on Si, backed by three Si (a centre of the Pb family), with F (built at H119), 0.9 Å into the Si from interface 1: O222, 3.3 Å from the defect's centre, with bonds to two Si", "HSE06": -0.06, "r²SCAN": -0.06, "PBEsol": -0.05}, {"member": "a dangling bond on Si, backed by three Si (a model of the Pb1 centre), with F (built at H122), 0.4 Å into the Si from interface 2: O208, 3.2 Å from the defect's centre, with bonds to two Si", "HSE06": -0.1, "r²SCAN": -0.08, "PBEsol": -0.08}, {"member": "a dangling bond on Si, backed by two N and one O, with F (built at H148), 4.1 Å into the amorphous Si₄O₅N₂ from interface 1: O186, 1.9 Å from the defect's centre, with bonds to two Si", "HSE06": 0.32, "r²SCAN": 0.3, "PBEsol": 0.3}, {"member": "a dangling bond on Si, backed by two N and one O, with F (built at H150), 2.4 Å into the amorphous Si₄O₅N₂ from interface 1: O190, 3.3 Å from the defect's centre, with bonds to two Si", "HSE06": -0.11, "r²SCAN": -0.1, "PBEsol": -0.1}], "agreement": {"margin": 0.1, "all methods": {"on_each_member's_sign": {"agree": 1, "disagree": 0, "too_close_to_tell": 3}, "on_each_pair's_order": {"agree": 3, "disagree": 0, "too_close_to_tell": 3}}, "r²SCAN against HSE06": {"on_each_member's_sign": {"agree": 1, "disagree": 0, "too_close_to_tell": 3}, "on_each_pair's_order": {"agree": 3, "disagree": 0, "too_close_to_tell": 3}, "mean_difference": 0.0025, "mean_absolute_difference_as_percent_of_the_mean_size": 8.5, "mean_absolute_difference_in_changes_between_members_as_percent_of_their_mean_size": 9.8}, "PBEsol against HSE06": {"on_each_member's_sign": {"agree": 1, "disagree": 0, "too_close_to_tell": 3}, "on_each_pair's_order": {"agree": 3, "disagree": 0, "too_close_to_tell": 3}, "mean_difference": 0.005, "mean_absolute_difference_as_percent_of_the_mean_size": 10.2, "mean_absolute_difference_in_changes_between_members_as_percent_of_their_mean_size": 9.0}}}, {"quantity": "the change that the defect makes in an atom's Si 2p binding energy, in eV, with the defect in charge 0", "methods_and_checks": ["XPS binding energies by ΔSCF in VASP 6.6.1, with plane waves to 420 eV and PAW potentials, in the screened hybrid HSE06, the meta-GGA r²SCAN and the GGA PBEsol, each self-consistent. A binding energy is the total energy with one core electron taken from one atom, less the ground state's, with the atoms held. The valence electrons relax about the hole. The hole is spherical and has no spin, and the other core electrons are frozen, so there are no multiplets, spin–orbit splittings, satellites or widths. The structures were relaxed beforehand in our DFT code's HSE06. The runs have the one k-point (¼, ¼, ¼). The electron leaves the cell, and the hole's periodic images are removed by this study's own solution of Komsa and Pasquarello's model, with the layers' calculated optical permittivities. That leaves a lone hole at its nearest interface, with the thick layer on each side going on for ever, and with any layer of under 8.5 Å between them as it is. No layer has free carriers. The defect has the lowest form that a search found near its site, from starts that were built by rule or proposed by learned potentials. It's named as it was built, and its bonds show what it became. Only a few of the added and near atoms have a hole. Most near ones were picked for a bond to an added atom or for the largest change of their potential in our DFT code, so they aren't typical. Each charge has the spin that a search for lower electronic states found in our DFT code, and keeps it with the hole. Of the charges that stayed at the defect, those given are up to three that HSE06 has lowest as the Fermi level crosses the gap of Si, with the one at its top, and the neutral one of a bare O vacancy. None under −4 was tried, and those over +4 only for some impurities and added protons. The defect's own images are removed by that model too, with static permittivities, and its cell is lined up with the clean stack at the far atoms. Each binding energy is calculated as a difference from the same line in a gas, and put on an absolute scale by the measured Si 2p at 107.3 eV in SiH₄ (as given in Ozaki, arXiv:1607.05544, 2016). A shift uses no measured value. The valence edge of Si is its bulk's, at the layer's middle in the clean stack, in each functional's own bands, and a crystal's includes spin–orbit coupling. Its distance from this cell's last filled level is our DFT code's, with r²SCAN's for PBEsol. A measurement from the Fermi level is higher by that level's height over the edge. Against measurements, this study's HSE06 values (r²SCAN's at metals) were off on average by 0.32 eV (28.4%) in 55 shifts of atoms at interfaces or defects (with the right sign in 50 of the 51 of 0.3 eV or more), 0.33 eV (12.1%) in 16 shifts between layers (with the right sign in 16 of the 16 of 0.3 eV or more) and 0.42 eV (42% of a typical shift of 1 eV) in 38 lines counted from another element's or from a metal's Fermi level. Our marks are 25% with nine right signs in ten for each of the first two groups, and 0.5 eV for the third. By those, the first misses. Without GeO₂'s values, whose miss led us to change Ge's PAW file, the first group was 0.29 eV (26.6%) off, and the first misses. 49 more measured values have no calculated one. A measured peak's assignment to a bonding is itself often inferred, and some were measured on another shell, as Ga's and Ge's 3d. Of the shifts in the first two groups, Si's 36 were 0.20 eV (10.8%) off. As a test of the frozen core, HSE06's shifts between gas molecules were set against all-electron ΔSCF in PySCF: Si 2p was, on average over 5 shifts, 0.26 eV (12%) too large. Each value is one atom's, in one small model, and atoms of one bonding differ by a few tenths of an eV in a glass. The core is frozen but for the hole."], "members": [{"member": "a dangling bond on Si, backed by three Si (a centre of the Pb family), with F (built at H119), 0.9 Å into the Si from interface 1: Si112, bonded to the added F, with bonds to three Si and one F", "HSE06": 1.1, "r²SCAN": 1.09, "PBEsol": 1.01}, {"member": "a dangling bond on Si, backed by three Si (a model of the Pb1 centre), with F (built at H122), 0.4 Å into the Si from interface 2: Si2, bonded to the added F, with bonds to three Si and one F", "HSE06": 1.06, "r²SCAN": 1.04, "PBEsol": 0.96}, {"member": "a dangling bond on Si, backed by two N and one O, with F (built at H148), 4.1 Å into the amorphous Si₄O₅N₂ from interface 1: Si147, bonded to the added F, with bonds to two N, one F and one O", "HSE06": 1.04, "r²SCAN": 1.03, "PBEsol": 0.95}, {"member": "a dangling bond on Si, backed by two N and one O, with F (built at H150), 2.4 Å into the amorphous Si₄O₅N₂ from interface 1: Si149, bonded to the added F, with bonds to two N, one F and one O", "HSE06": 0.88, "r²SCAN": 0.87, "PBEsol": 0.8}], "agreement": {"margin": 0.1, "all methods": {"on_each_member's_sign": {"agree": 4, "disagree": 0}, "on_each_pair's_order": {"agree": 3, "disagree": 0, "too_close_to_tell": 3}}, "r²SCAN against HSE06": {"on_each_member's_sign": {"agree": 4, "disagree": 0}, "on_each_pair's_order": {"agree": 3, "disagree": 0, "too_close_to_tell": 3}, "mean_difference": -0.0125, "mean_absolute_difference_as_percent_of_the_mean_size": 1.2, "mean_absolute_difference_in_changes_between_members_as_percent_of_their_mean_size": 4.4}, "PBEsol against HSE06": {"on_each_member's_sign": {"agree": 4, "disagree": 0}, "on_each_pair's_order": {"agree": 3, "disagree": 0, "too_close_to_tell": 3}, "mean_difference": -0.09, "mean_absolute_difference_as_percent_of_the_mean_size": 8.8, "mean_absolute_difference_in_changes_between_members_as_percent_of_their_mean_size": 8.8}}}]}